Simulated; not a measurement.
{"material": "amorphous Sm₀.₇Sr₀.₃O₁.₃₅ on 4H-SiC", "family": "amorphous insulators on GaN and silicon carbide", "design": {"channel": "4H-SiC", "host": "Sm", "guest": "Sr", "share": 0.3, "nitrogen": 0}, "what": "one periodic stack of partly crystallised Sm₀.₇Sr₀.₃O₁.₃₅ and 4H-SiC(0001), with two interfaces", "formula": "Sm26Sr11C120H24O62Si120", "method": "Quenched from the melt with the learned potential PET-MAD, and partly relaxed in r²SCAN (our DFT code) with the channel's inner planes held. The barriers use this stack's line-up, HSE06 edges for the channel, and dielectric-dependent PBE0 edges for the vibrating glass. The channel is two mirrored halves, whose backs are capped with hydrogen and face each other across a gap.", "check_against_measurements": {"summary": "Barriers for holes were compared with 18 photoemission values from three groups, mostly of simple oxides on GaN. A change of insulator within one group's values was 0.63 eV off, against 1.03 eV for predicting no change, but among the metal oxides alone it was hardly better than predicting no change. Barriers for electrons failed the same check (1.6 eV off, no better than no change), and oxynitrides, the interface's own dipole and the other properties are unchecked.", "properties": {"barrier for holes": {"bar": "missed, with an error in a change of 0.63 eV, where 0.5 was allowed and predicting no change gives 1.03", "least_change_taken_as_resolved": "0.65 eV"}}, "failed": {"barrier for electrons": "an error in a change of 1.63 eV, against a bar of 0.50 and 1.60 for predicting no change"}}, "known_limit": "Against 12 measured cases on GaN and SiC, ten of this method's conduction edges were within about 0.8 eV, as often high as low. MgO's was about 3 eV too low, and that of an oxide of Al and Ti 1.5 eV too high. So a change in the barrier for electrons between insulators was no better than predicting none. Where our DFT code holds a lanthanide's 4f shell in the core, it uses pslibrary's PAW files with an added f projector. That projector was set by agreement with VASP, so a repeat in VASP isn't wholly independent.", "caveats": ["The learned potential treated Sm as Y. DFT has Sm with its 4f shell in the core, so the edges leave out any 4f levels.", "By our own rule, a cell is partly crystallised if its cations' strongest Bragg peak is over half a perfect crystal's. Glassy ones have 0.15 to 0.4 of it, and some lie between.", "The hybrid's gaps of these glasses can miss those of real films by about 2 eV either way. Silica's is 9.9 eV against a measured 8.9 (Afanas'ev and Stesmans, 2000), and MgO's barriers on GaN are 2.3 eV for holes and 0.1 for electrons, against a measured 1.2 and 2.8 (Supardan and colleagues, 2019)."], "quench_ps": 13.8, "partly_crystallised": true, "strongest_bragg_peak_of_the_cations": 0.723, "barriers_ev": {"electrons": -0.418, "holes": 2.266}, "r2scan_gap_at_one_k_point_ev": 0.666, "largest_force_left_ev_angstrom": 0.194, "structure_from_learned_potential": {"lattice_angstrom": [[9.228, 5.328, 0.0], [-9.228, 5.328, 0.0], [0.0, 0.0, 45.466]], "sites_fractional": [["Si", 0.9983, 0.5022, 0.6031], ["Si", 0.166, 0.8339, 0.6031], ["Si", 0.9982, 0.9936, 0.6045], ["Si", 0.1653, 0.3321, 0.6041], ["Si", 0.332, 0.6666, 0.6051], ["Si", 0.3418, 0.1723, 0.6031], ["Si", 0.4982, 0.507, 0.6009], ["Si", 0.6639, 0.8314, 0.6029], ["Si", 0.4996, 0.001, 0.6029], ["Si", 0.6729, 0.3309, 0.6014], ["Si", 0.8202, 0.6549, 0.6031], ["Si", 0.8352, 0.1637, 0.6042], ["C", 0.1674, 0.6673, 0.5898], ["C", 0.3334, 0.0016, 0.5891], ["C", 0.1672, 0.1644, 0.5908], ["C", 0.3282, 0.4998, 0.5891], ["C", 0.4972, 0.8322, 0.5897], ["C", 0.5059, 0.3392, 0.589], ["C", 0.6647, 0.6686, 0.5876], ["C", 0.8342, 0.9983, 0.5899], ["C", 0.6687, 0.163, 0.5887], ["C", 0.8337, 0.4983, 0.5879], ["C", 0.9947, 0.8269, 0.5902], ["C", 0.9988, 0.3329, 0.5901], ["Si", 0.1671, 0.6667, 0.5479], ["Si", 0.3332, 0.0002, 0.5476], ["Si", 0.1665, 0.166, 0.5482], ["Si", 0.3318, 0.5002, 0.5476], ["Si", 0.499, 0.8327, 0.5479], ["Si", 0.5011, 0.3345, 0.5474], ["Si", 0.6667, 0.6673, 0.5469], ["Si", 0.8336, 0.9998, 0.5479], ["Si", 0.6673, 0.1658, 0.5473], ["Si", 0.8336, 0.4999, 0.547], ["Si", 0.9987, 0.8321, 0.5481], ["Si", 0.9995, 0.3331, 0.548], ["C", 0.1667, 0.5, 0.5336], ["C", 0.3333, 0.8333, 0.5336], ["C", 0.1667, 1.0, 0.5336], ["C", 0.3333, 0.3333, 0.5336], ["C", 0.5, 0.6667, 0.5336], ["C", 0.5, 0.1667, 0.5336], ["C", 0.6667, 0.5, 0.5336], ["C", 0.8333, 0.8333, 0.5336], ["C", 0.6667, 1.0, 0.5336], ["C", 0.8333, 0.3333, 0.5336], ["C", 0.0, 0.6667, 0.5336], ["C", 0.0, 0.1667, 0.5336], ["Si", 0.1667, 0.5, 0.492], ["Si", 0.3333, 0.8333, 0.492], ["Si", 0.1667, 1.0, 0.492], ["Si", 0.3333, 0.3333, 0.492], ["Si", 0.5, 0.6667, 0.492], ["Si", 0.5, 0.1667, 0.492], ["Si", 0.6667, 0.5, 0.492], ["Si", 0.8333, 0.8333, 0.492], ["Si", 0.6667, 1.0, 0.492], ["Si", 0.8333, 0.3333, 0.492], ["Si", 0.0, 0.6667, 0.492], ["Si", 0.0, 0.1667, 0.492], ["C", 0.1667, 0.6667, 0.4781], ["C", 0.3333, 0.0, 0.4781], ["C", 0.1667, 0.1667, 0.4781], ["C", 0.3333, 0.5, 0.4781], ["C", 0.5, 0.8333, 0.4781], ["C", 0.5, 0.3333, 0.4781], ["C", 0.6667, 0.6667, 0.4781], ["C", 0.8333, 0.0, 0.4781], ["C", 0.6667, 0.1667, 0.4781], ["C", 0.8333, 0.5, 0.4781], ["C", 0.0, 0.8333, 0.4781], ["C", 0.0, 0.3333, 0.4781], ["Si", 0.1667, 0.6667, 0.4366], ["Si", 0.3333, 0.0, 0.4366], ["Si", 0.1667, 0.1667, 0.4366], ["Si", 0.3333, 0.5, 0.4366], ["Si", 0.5, 0.8333, 0.4366], ["Si", 0.5, 0.3333, 0.4366], ["Si", 0.6667, 0.6667, 0.4366], ["Si", 0.8333, 0.0, 0.4366], ["Si", 0.6667, 0.1667, 0.4366], ["Si", 0.8333, 0.5, 0.4366], ["Si", 0.0, 0.8333, 0.4366], ["Si", 0.0, 0.3333, 0.4366], ["C", 1.0, 0.5, 0.4229], ["C", 0.1667, 0.8333, 0.4229], ["C", 0.0, 0.0, 0.4229], ["C", 0.1667, 0.3333, 0.4229], ["C", 0.3333, 0.6667, 0.4229], ["C", 0.3333, 0.1667, 0.4229], ["C", 0.5, 0.5, 0.4229], ["C", 0.6667, 0.8333, 0.4229], ["C", 0.5, 1.0, 0.4229], ["C", 0.6667, 0.3333, 0.4229], ["C", 0.8333, 0.6667, 0.4229], ["C", 0.8333, 0.1667, 0.4229], ["Si", 1.0, 0.5, 0.3812], ["Si", 0.1667, 0.8333, 0.3812], ["Si", 0.0, 0.0, 0.3812], ["Si", 0.1667, 0.3333, 0.3812], ["Si", 0.3333, 0.6667, 0.3812], ["Si", 0.3333, 0.1667, 0.3812], ["Si", 0.5, 0.5, 0.3812], ["Si", 0.6667, 0.8333, 0.3812], ["Si", 0.5, 1.0, 0.3812], ["Si", 0.6667, 0.3333, 0.3812], ["Si", 0.8333, 0.6667, 0.3812], ["Si", 0.8333, 0.1667, 0.3812], ["C", 0.1667, 0.6667, 0.3674], ["C", 0.3333, 0.0, 0.3674], ["C", 0.1667, 0.1667, 0.3674], ["C", 0.3333, 0.5, 0.3674], ["C", 0.5, 0.8333, 0.3674], ["C", 0.5, 0.3333, 0.3674], ["C", 0.6667, 0.6667, 0.3674], ["C", 0.8333, 0.0, 0.3674], ["C", 0.6667, 0.1667, 0.3674], ["C", 0.8333, 0.5, 0.3674], ["C", 0.0, 0.8333, 0.3674], ["C", 0.0, 0.3333, 0.3674], ["H", 0.1667, 0.6667, 0.3438], ["H", 0.3333, 0.0, 0.3438], ["H", 0.1667, 0.1667, 0.3438], ["H", 0.3333, 0.5, 0.3438], ["H", 0.5, 0.8333, 0.3438], ["H", 0.5, 0.3333, 0.3438], ["H", 0.6667, 0.6667, 0.3438], ["H", 0.8333, 0.0, 0.3438], ["H", 0.6667, 0.1667, 0.3438], ["H", 0.8333, 0.5, 0.3438], ["H", 0.0, 0.8333, 0.3438], ["H", 0.0, 0.3333, 0.3438], ["Si", 0.005, 0.5057, 0.9991], ["Si", 0.1737, 0.8374, 0.998], ["Si", 0.9987, 0.001, 0.9992], ["Si", 0.164, 0.3329, 0.997], ["Si", 0.3338, 0.6709, 0.9987], ["Si", 0.3302, 0.167, 0.9979], ["Si", 0.4971, 0.4988, 0.9964], ["Si", 0.6659, 0.837, 0.0083], ["Si", 0.5036, 0.008, 0.9999], ["Si", 0.6685, 0.3323, 0.9993], ["Si", 0.8363, 0.6683, 0.0079], ["Si", 0.8303, 0.1665, 0.0004], ["C", 0.1685, 0.6703, 0.0139], ["C", 0.3342, 0.0033, 0.0137], ["C", 0.1641, 0.1669, 0.0132], ["C", 0.3332, 0.5012, 0.0121], ["C", 0.5, 0.8365, 0.0145], ["C", 0.5005, 0.3351, 0.0122], ["C", 0.6663, 0.6675, 0.0129], ["C", 0.834, 0.0011, 0.0148], ["C", 0.6684, 0.1697, 0.0152], ["C", 0.8346, 0.5012, 0.0142], ["C", 0.0029, 0.8357, 0.0134], ["C", 0.9993, 0.3351, 0.0131], ["Si", 0.1673, 0.667, 0.0549], ["Si", 0.3336, 0.001, 0.0548], ["Si", 0.1668, 0.1674, 0.0546], ["Si", 0.3323, 0.4989, 0.054], ["Si", 0.4991, 0.834, 0.0562], ["Si", 0.4988, 0.3326, 0.0542], ["Si", 0.6654, 0.6655, 0.0565], ["Si", 0.8343, 0.0016, 0.0564], ["Si", 0.6665, 0.1675, 0.0556], ["Si", 0.8338, 0.4993, 0.0561], ["Si", 0.0022, 0.8346, 0.0558], ["Si", 0.0007, 0.3342, 0.0546], ["C", 0.1667, 0.5, 0.0691], ["C", 0.3333, 0.8333, 0.0691], ["C", 0.1667, 1.0, 0.0691], ["C", 0.3333, 0.3333, 0.0691], ["C", 0.5, 0.6667, 0.0691], ["C", 0.5, 0.1667, 0.0691], ["C", 0.6667, 0.5, 0.0691], ["C", 0.8333, 0.8333, 0.0691], ["C", 0.6667, 1.0, 0.0691], ["C", 0.8333, 0.3333, 0.0691], ["C", 0.0, 0.6667, 0.0691], ["C", 0.0, 0.1667, 0.0691], ["Si", 0.1667, 0.5, 0.1108], ["Si", 0.3333, 0.8333, 0.1108], ["Si", 0.1667, 1.0, 0.1108], ["Si", 0.3333, 0.3333, 0.1108], ["Si", 0.5, 0.6667, 0.1108], ["Si", 0.5, 0.1667, 0.1108], ["Si", 0.6667, 0.5, 0.1108], ["Si", 0.8333, 0.8333, 0.1108], ["Si", 0.6667, 1.0, 0.1108], ["Si", 0.8333, 0.3333, 0.1108], ["Si", 0.0, 0.6667, 0.1108], ["Si", 0.0, 0.1667, 0.1108], ["C", 0.1667, 0.6667, 0.1246], ["C", 0.3333, 0.0, 0.1246], ["C", 0.1667, 0.1667, 0.1246], ["C", 0.3333, 0.5, 0.1246], ["C", 0.5, 0.8333, 0.1246], ["C", 0.5, 0.3333, 0.1246], ["C", 0.6667, 0.6667, 0.1246], ["C", 0.8333, 0.0, 0.1246], ["C", 0.6667, 0.1667, 0.1246], ["C", 0.8333, 0.5, 0.1246], ["C", 0.0, 0.8333, 0.1246], ["C", 0.0, 0.3333, 0.1246], ["Si", 0.1667, 0.6667, 0.1661], ["Si", 0.3333, 0.0, 0.1661], ["Si", 0.1667, 0.1667, 0.1661], ["Si", 0.3333, 0.5, 0.1661], ["Si", 0.5, 0.8333, 0.1661], ["Si", 0.5, 0.3333, 0.1661], ["Si", 0.6667, 0.6667, 0.1661], ["Si", 0.8333, 0.0, 0.1661], ["Si", 0.6667, 0.1667, 0.1661], ["Si", 0.8333, 0.5, 0.1661], ["Si", 0.0, 0.8333, 0.1661], ["Si", 0.0, 0.3333, 0.1661], ["C", 1.0, 0.5, 0.1799], ["C", 0.1667, 0.8333, 0.1799], ["C", 0.0, 0.0, 0.1799], ["C", 0.1667, 0.3333, 0.1799], ["C", 0.3333, 0.6667, 0.1799], ["C", 0.3333, 0.1667, 0.1799], ["C", 0.5, 0.5, 0.1799], ["C", 0.6667, 0.8333, 0.1799], ["C", 0.5, 1.0, 0.1799], ["C", 0.6667, 0.3333, 0.1799], ["C", 0.8333, 0.6667, 0.1799], ["C", 0.8333, 0.1667, 0.1799], ["Si", 1.0, 0.5, 0.2215], ["Si", 0.1667, 0.8333, 0.2215], ["Si", 0.0, 0.0, 0.2215], ["Si", 0.1667, 0.3333, 0.2215], ["Si", 0.3333, 0.6667, 0.2215], ["Si", 0.3333, 0.1667, 0.2215], ["Si", 0.5, 0.5, 0.2215], ["Si", 0.6667, 0.8333, 0.2215], ["Si", 0.5, 1.0, 0.2215], ["Si", 0.6667, 0.3333, 0.2215], ["Si", 0.8333, 0.6667, 0.2215], ["Si", 0.8333, 0.1667, 0.2215], ["C", 0.1667, 0.6667, 0.2354], ["C", 0.3333, 0.0, 0.2354], ["C", 0.1667, 0.1667, 0.2354], ["C", 0.3333, 0.5, 0.2354], ["C", 0.5, 0.8333, 0.2354], ["C", 0.5, 0.3333, 0.2354], ["C", 0.6667, 0.6667, 0.2354], ["C", 0.8333, 0.0, 0.2354], ["C", 0.6667, 0.1667, 0.2354], ["C", 0.8333, 0.5, 0.2354], ["C", 0.0, 0.8333, 0.2354], ["C", 0.0, 0.3333, 0.2354], ["H", 0.1667, 0.6667, 0.2589], ["H", 0.3333, 0.0, 0.2589], ["H", 0.1667, 0.1667, 0.2589], ["H", 0.3333, 0.5, 0.2589], ["H", 0.5, 0.8333, 0.2589], ["H", 0.5, 0.3333, 0.2589], ["H", 0.6667, 0.6667, 0.2589], ["H", 0.8333, 0.0, 0.2589], ["H", 0.6667, 0.1667, 0.2589], ["H", 0.8333, 0.5, 0.2589], ["H", 0.0, 0.8333, 0.2589], ["H", 0.0, 0.3333, 0.2589], ["O", 0.5807, 0.2679, 0.6983], ["O", 0.5737, 0.9382, 0.8006], ["Sm", 0.0163, 0.9048, 0.8586], ["O", 0.8196, 0.1457, 0.9654], ["Sm", 0.7143, 0.6873, 0.7392], ["O", 0.7821, 0.6159, 0.6376], ["Sr", 0.5576, 0.8539, 0.8602], ["O", 0.9296, 0.194, 0.9067], ["O", 0.2674, 0.1748, 0.7455], ["O", 0.5785, 0.4306, 0.75], ["O", 0.9557, 0.6547, 0.8495], ["O", 0.8828, 0.3264, 0.7011], ["Sm", 0.6753, 0.1637, 0.6697], ["O", 0.4995, 0.0088, 0.6389], ["O", 0.9798, 0.988, 0.9643], ["Sm", 0.9323, 0.6431, 0.7984], ["O", 0.8132, 0.9287, 0.748], ["Sm", 0.5556, 0.4352, 0.7997], ["O", 0.6821, 0.3189, 0.6374], ["Sm", 0.7561, 0.4331, 0.8596], ["O", 0.9943, 0.5115, 0.6392], ["O", 0.8422, 0.9594, 0.8531], ["Sr", 0.2095, 0.1335, 0.7974], ["O", 0.3343, 0.6711, 0.6421], ["O", 0.1611, 0.6507, 0.7986], ["O", 0.4468, 0.1355, 0.8015], ["O", 0.723, 0.658, 0.7907], ["O", 0.8374, 0.1552, 0.6411], ["O", 0.6724, 0.169, 0.7493], ["Sm", 0.4191, 0.1105, 0.7318], ["O", 0.4245, 0.0883, 0.9031], ["O", 0.0324, 0.8827, 0.8023], ["O", 0.3042, 0.3294, 0.9034], ["Sr", 0.9925, 0.6995, 0.9275], ["Sr", 0.7817, 0.9519, 0.9296], ["Sm", 0.3584, 0.4157, 0.7358], ["O", 0.3323, 0.8802, 0.8478], ["O", 0.3183, 0.8718, 0.7509], ["O", 0.0918, 0.3933, 0.8459], ["Sm", 0.1339, 0.6322, 0.7413], ["Sm", 0.3485, 0.8872, 0.7995], ["O", 0.0115, 0.9275, 0.9049], ["Sr", 0.1956, 0.1604, 0.6718], ["Sm", 0.906, 0.1874, 0.8606], ["O", 0.7481, 0.4182, 0.8097], ["Sm", 0.8225, 0.9598, 0.6708], ["O", 0.708, 0.1995, 0.8508], ["O", 0.7965, 0.441, 0.9058], ["O", 0.5775, 0.9331, 0.6896], ["O", 0.5414, 0.8435, 0.9113], ["Sm", 0.508, 0.666, 0.6736], ["O", 0.3456, 0.6985, 0.9644], ["Sm", 0.8687, 0.3268, 0.9362], ["O", 0.1564, 0.3261, 0.9615], ["Sr", 0.8037, 0.914, 0.8002], ["O", 0.6927, 0.3367, 0.9645], ["Sr", 0.3539, 0.564, 0.925], ["Sr", 0.5224, 0.325, 0.9287], ["O", 0.5276, 0.3784, 0.8516], ["O", 0.9922, 0.9818, 0.641], ["O", 0.1536, 0.4132, 0.7462], ["O", 0.258, 0.9823, 0.6985], ["Sm", 0.4169, 0.1176, 0.8583], ["O", 0.937, 0.4428, 0.7648], ["O", 0.3914, 0.421, 0.6896], ["Sm", 0.5512, 0.39, 0.6602], ["O", 0.9283, 0.6636, 0.7361], ["O", 0.322, 0.398, 0.8025], ["O", 0.1884, 0.6906, 0.9047], ["O", 0.1748, 0.8426, 0.9629], ["O", 0.373, 0.1969, 0.6385], ["Sm", 0.3767, 0.891, 0.9296], ["O", 0.6572, 0.8245, 0.6388], ["Sm", 0.9253, 0.2085, 0.739], ["Sr", 0.5652, 0.8963, 0.7422], ["O", 0.1697, 0.8379, 0.639], ["O", 0.5127, 0.0149, 0.9653], ["O", 0.319, 0.169, 0.9624], ["O", 0.3697, 0.6078, 0.8644], ["Sm", 0.7632, 0.3975, 0.7329], ["O", 0.1612, 0.3323, 0.6402], ["O", 0.9993, 0.5126, 0.9638], ["O", 0.9195, 0.192, 0.7939], ["O", 0.5127, 0.5146, 0.9614], ["Sm", 0.0802, 0.4327, 0.6702], ["O", 0.1747, 0.643, 0.6949], ["O", 0.4978, 0.6525, 0.73], ["O", 0.9902, 0.1153, 0.7032], ["Sm", 0.331, 0.8577, 0.67], ["Sr", 0.9653, 0.7026, 0.6704], ["Sm", 0.3126, 0.3852, 0.8576], ["O", 0.7495, 0.7444, 0.6917], ["Sm", 0.1464, 0.1479, 0.9307], ["O", 0.4926, 0.5249, 0.6365], ["Sr", 0.0519, 0.9458, 0.733], ["Sm", 0.1822, 0.6444, 0.8599], ["O", 0.211, 0.121, 0.8507], ["Sm", 0.6957, 0.1894, 0.7989], ["Sm", 0.1126, 0.418, 0.7962]]}, "structure_after_r2scan": {"lattice_angstrom": [[9.228, 5.328, 0.0], [-9.228, 5.328, 0.0], [0.0, 0.0, 45.466]], "sites_fractional": [["Si", 0.9985, 0.5001, 0.6026], ["Si", 0.1639, 0.8322, 0.6022], ["Si", 0.9976, 0.9921, 0.6033], ["Si", 0.166, 0.3293, 0.6025], ["Si", 0.33, 0.6652, 0.6032], ["Si", 0.3422, 0.1708, 0.6026], ["Si", 0.4968, 0.5058, 0.6], ["Si", 0.6618, 0.8293, 0.6018], ["Si", 0.4988, 0.9984, 0.6017], ["Si", 0.6725, 0.3299, 0.6008], ["Si", 0.821, 0.6549, 0.6019], ["Si", 0.8361, 0.163, 0.6035], ["C", 0.1655, 0.6662, 0.589], ["C", 0.3326, 0.9999, 0.5888], ["C", 0.1674, 0.1621, 0.5899], ["C", 0.3276, 0.4985, 0.588], ["C", 0.4965, 0.8308, 0.5887], ["C", 0.5057, 0.3384, 0.5887], ["C", 0.6643, 0.6672, 0.587], ["C", 0.8331, 0.9968, 0.5894], ["C", 0.6684, 0.1619, 0.5884], ["C", 0.8338, 0.497, 0.5876], ["C", 0.9941, 0.826, 0.5893], ["C", 0.9993, 0.3319, 0.5895], ["Si", 0.1666, 0.6664, 0.5475], ["Si", 0.3329, 0.9999, 0.5474], ["Si", 0.1667, 0.1654, 0.5479], ["Si", 0.3318, 0.5, 0.547], ["Si", 0.4989, 0.8325, 0.5474], ["Si", 0.5013, 0.3345, 0.5472], ["Si", 0.6666, 0.6671, 0.5466], ["Si", 0.8333, 0.9995, 0.5477], ["Si", 0.6674, 0.1656, 0.5472], ["Si", 0.8337, 0.4996, 0.5468], ["Si", 0.9986, 0.8318, 0.5476], ["Si", 0.9996, 0.333, 0.5477], ["C", 0.1667, 0.5, 0.5336], ["C", 0.3333, 0.8333, 0.5336], ["C", 0.1667, 1.0, 0.5336], ["C", 0.3333, 0.3333, 0.5336], ["C", 0.5, 0.6667, 0.5336], ["C", 0.5, 0.1667, 0.5336], ["C", 0.6667, 0.5, 0.5336], ["C", 0.8333, 0.8333, 0.5336], ["C", 0.6667, 1.0, 0.5336], ["C", 0.8333, 0.3333, 0.5336], ["C", 0.0, 0.6667, 0.5336], ["C", 0.0, 0.1667, 0.5336], ["Si", 0.1667, 0.5, 0.492], ["Si", 0.3333, 0.8333, 0.492], ["Si", 0.1667, 1.0, 0.492], ["Si", 0.3333, 0.3333, 0.492], ["Si", 0.5, 0.6667, 0.492], ["Si", 0.5, 0.1667, 0.492], ["Si", 0.6667, 0.5, 0.492], ["Si", 0.8333, 0.8333, 0.492], ["Si", 0.6667, 1.0, 0.492], ["Si", 0.8333, 0.3333, 0.492], ["Si", 0.0, 0.6667, 0.492], ["Si", 0.0, 0.1667, 0.492], ["C", 0.1667, 0.6667, 0.4781], ["C", 0.3333, 0.0, 0.4781], ["C", 0.1667, 0.1667, 0.4781], ["C", 0.3333, 0.5, 0.4781], ["C", 0.5, 0.8333, 0.4781], ["C", 0.5, 0.3333, 0.4781], ["C", 0.6667, 0.6667, 0.4781], ["C", 0.8333, 0.0, 0.4781], ["C", 0.6667, 0.1667, 0.4781], ["C", 0.8333, 0.5, 0.4781], ["C", 0.0, 0.8333, 0.4781], ["C", 0.0, 0.3333, 0.4781], ["Si", 0.1667, 0.6667, 0.4366], ["Si", 0.3333, 0.0, 0.4366], ["Si", 0.1667, 0.1667, 0.4366], ["Si", 0.3333, 0.5, 0.4366], ["Si", 0.5, 0.8333, 0.4366], ["Si", 0.5, 0.3333, 0.4366], ["Si", 0.6667, 0.6667, 0.4366], ["Si", 0.8333, 0.0, 0.4366], ["Si", 0.6667, 0.1667, 0.4366], ["Si", 0.8333, 0.5, 0.4366], ["Si", 0.0, 0.8333, 0.4366], ["Si", 0.0, 0.3333, 0.4366], ["C", 1.0, 0.5, 0.4229], ["C", 0.1667, 0.8333, 0.4229], ["C", 0.0, 0.0, 0.4229], ["C", 0.1667, 0.3333, 0.4229], ["C", 0.3333, 0.6667, 0.4229], ["C", 0.3333, 0.1667, 0.4229], ["C", 0.5, 0.5, 0.4229], ["C", 0.6667, 0.8333, 0.4229], ["C", 0.5, 1.0, 0.4229], ["C", 0.6667, 0.3333, 0.4229], ["C", 0.8333, 0.6667, 0.4229], ["C", 0.8333, 0.1667, 0.4229], ["Si", 1.0, 0.5, 0.3812], ["Si", 0.1667, 0.8333, 0.3812], ["Si", 0.0, 0.0, 0.3812], ["Si", 0.1667, 0.3333, 0.3812], ["Si", 0.3333, 0.6667, 0.3812], ["Si", 0.3333, 0.1667, 0.3812], ["Si", 0.5, 0.5, 0.3812], ["Si", 0.6667, 0.8333, 0.3812], ["Si", 0.5, 1.0, 0.3812], ["Si", 0.6667, 0.3333, 0.3812], ["Si", 0.8333, 0.6667, 0.3812], ["Si", 0.8333, 0.1667, 0.3812], ["C", 0.1667, 0.6667, 0.3674], ["C", 0.3333, 0.0, 0.3674], ["C", 0.1667, 0.1667, 0.3674], ["C", 0.3333, 0.5, 0.3674], ["C", 0.5, 0.8333, 0.3674], ["C", 0.5, 0.3333, 0.3674], ["C", 0.6667, 0.6667, 0.3674], ["C", 0.8333, 0.0, 0.3674], ["C", 0.6667, 0.1667, 0.3674], ["C", 0.8333, 0.5, 0.3674], ["C", 0.0, 0.8333, 0.3674], ["C", 0.0, 0.3333, 0.3674], ["H", 0.1667, 0.6667, 0.3438], ["H", 0.3333, 0.0, 0.3438], ["H", 0.1667, 0.1667, 0.3438], ["H", 0.3333, 0.5, 0.3438], ["H", 0.5, 0.8333, 0.3438], ["H", 0.5, 0.3333, 0.3438], ["H", 0.6667, 0.6667, 0.3438], ["H", 0.8333, 0.0, 0.3438], ["H", 0.6667, 0.1667, 0.3438], ["H", 0.8333, 0.5, 0.3438], ["H", 0.0, 0.8333, 0.3438], ["H", 0.0, 0.3333, 0.3438], ["Si", 0.0065, 0.5073, 0.0006], ["Si", 0.1724, 0.8369, 0.9989], ["Si", 0.9993, 0.9999, 0.9995], ["Si", 0.1625, 0.3326, 0.9966], ["Si", 0.3344, 0.6707, 0.9994], ["Si", 0.3317, 0.1677, 0.9992], ["Si", 0.4995, 0.4992, 0.997], ["Si", 0.6662, 0.8369, 0.009], ["Si", 0.5031, 0.0089, 1.0], ["Si", 0.6724, 0.3331, 0.9998], ["Si", 0.8364, 0.6684, 0.0089], ["Si", 0.828, 0.1629, 0.0008], ["C", 0.1704, 0.6712, 0.0146], ["C", 0.334, 0.0029, 0.014], ["C", 0.1643, 0.1677, 0.0131], ["C", 0.3334, 0.5003, 0.0118], ["C", 0.5007, 0.8373, 0.0145], ["C", 0.503, 0.3356, 0.0125], ["C", 0.6661, 0.6671, 0.0135], ["C", 0.8351, 0.0004, 0.0152], ["C", 0.6681, 0.1685, 0.0154], ["C", 0.8357, 0.5023, 0.0149], ["C", 0.0031, 0.8355, 0.014], ["C", 0.9981, 0.3338, 0.013], ["Si", 0.1678, 0.6673, 0.0553], ["Si", 0.3337, 0.0007, 0.0549], ["Si", 0.1664, 0.1675, 0.0545], ["Si", 0.332, 0.4982, 0.0539], ["Si", 0.4993, 0.8344, 0.0562], ["Si", 0.4994, 0.3327, 0.0543], ["Si", 0.6654, 0.6655, 0.0569], ["Si", 0.8342, 0.0013, 0.0566], ["Si", 0.6663, 0.1672, 0.0557], ["Si", 0.834, 0.4996, 0.0564], ["Si", 0.0021, 0.8343, 0.0561], ["Si", 0.0002, 0.3337, 0.0546], ["C", 0.1667, 0.5, 0.0691], ["C", 0.3333, 0.8333, 0.0691], ["C", 0.1667, 1.0, 0.0691], ["C", 0.3333, 0.3333, 0.0691], ["C", 0.5, 0.6667, 0.0691], ["C", 0.5, 0.1667, 0.0691], ["C", 0.6667, 0.5, 0.0691], ["C", 0.8333, 0.8333, 0.0691], ["C", 0.6667, 1.0, 0.0691], ["C", 0.8333, 0.3333, 0.0691], ["C", 0.0, 0.6667, 0.0691], ["C", 0.0, 0.1667, 0.0691], ["Si", 0.1667, 0.5, 0.1108], ["Si", 0.3333, 0.8333, 0.1108], ["Si", 0.1667, 1.0, 0.1108], ["Si", 0.3333, 0.3333, 0.1108], ["Si", 0.5, 0.6667, 0.1108], ["Si", 0.5, 0.1667, 0.1108], ["Si", 0.6667, 0.5, 0.1108], ["Si", 0.8333, 0.8333, 0.1108], ["Si", 0.6667, 1.0, 0.1108], ["Si", 0.8333, 0.3333, 0.1108], ["Si", 0.0, 0.6667, 0.1108], ["Si", 0.0, 0.1667, 0.1108], ["C", 0.1667, 0.6667, 0.1246], ["C", 0.3333, 0.0, 0.1246], ["C", 0.1667, 0.1667, 0.1246], ["C", 0.3333, 0.5, 0.1246], ["C", 0.5, 0.8333, 0.1246], ["C", 0.5, 0.3333, 0.1246], ["C", 0.6667, 0.6667, 0.1246], ["C", 0.8333, 0.0, 0.1246], ["C", 0.6667, 0.1667, 0.1246], ["C", 0.8333, 0.5, 0.1246], ["C", 0.0, 0.8333, 0.1246], ["C", 0.0, 0.3333, 0.1246], ["Si", 0.1667, 0.6667, 0.1661], ["Si", 0.3333, 0.0, 0.1661], ["Si", 0.1667, 0.1667, 0.1661], ["Si", 0.3333, 0.5, 0.1661], ["Si", 0.5, 0.8333, 0.1661], ["Si", 0.5, 0.3333, 0.1661], ["Si", 0.6667, 0.6667, 0.1661], ["Si", 0.8333, 0.0, 0.1661], ["Si", 0.6667, 0.1667, 0.1661], ["Si", 0.8333, 0.5, 0.1661], ["Si", 0.0, 0.8333, 0.1661], ["Si", 0.0, 0.3333, 0.1661], ["C", 1.0, 0.5, 0.1799], ["C", 0.1667, 0.8333, 0.1799], ["C", 0.0, 0.0, 0.1799], ["C", 0.1667, 0.3333, 0.1799], ["C", 0.3333, 0.6667, 0.1799], ["C", 0.3333, 0.1667, 0.1799], ["C", 0.5, 0.5, 0.1799], ["C", 0.6667, 0.8333, 0.1799], ["C", 0.5, 1.0, 0.1799], ["C", 0.6667, 0.3333, 0.1799], ["C", 0.8333, 0.6667, 0.1799], ["C", 0.8333, 0.1667, 0.1799], ["Si", 1.0, 0.5, 0.2215], ["Si", 0.1667, 0.8333, 0.2215], ["Si", 0.0, 0.0, 0.2215], ["Si", 0.1667, 0.3333, 0.2215], ["Si", 0.3333, 0.6667, 0.2215], ["Si", 0.3333, 0.1667, 0.2215], ["Si", 0.5, 0.5, 0.2215], ["Si", 0.6667, 0.8333, 0.2215], ["Si", 0.5, 1.0, 0.2215], ["Si", 0.6667, 0.3333, 0.2215], ["Si", 0.8333, 0.6667, 0.2215], ["Si", 0.8333, 0.1667, 0.2215], ["C", 0.1667, 0.6667, 0.2354], ["C", 0.3333, 0.0, 0.2354], ["C", 0.1667, 0.1667, 0.2354], ["C", 0.3333, 0.5, 0.2354], ["C", 0.5, 0.8333, 0.2354], ["C", 0.5, 0.3333, 0.2354], ["C", 0.6667, 0.6667, 0.2354], ["C", 0.8333, 0.0, 0.2354], ["C", 0.6667, 0.1667, 0.2354], ["C", 0.8333, 0.5, 0.2354], ["C", 0.0, 0.8333, 0.2354], ["C", 0.0, 0.3333, 0.2354], ["H", 0.1667, 0.6667, 0.2589], ["H", 0.3333, 0.0, 0.2589], ["H", 0.1667, 0.1667, 0.2589], ["H", 0.3333, 0.5, 0.2589], ["H", 0.5, 0.8333, 0.2589], ["H", 0.5, 0.3333, 0.2589], ["H", 0.6667, 0.6667, 0.2589], ["H", 0.8333, 0.0, 0.2589], ["H", 0.6667, 0.1667, 0.2589], ["H", 0.8333, 0.5, 0.2589], ["H", 0.0, 0.8333, 0.2589], ["H", 0.0, 0.3333, 0.2589], ["O", 0.5675, 0.2558, 0.6983], ["O", 0.5649, 0.925, 0.8006], ["Sm", 0.9999, 0.8819, 0.8592], ["O", 0.8136, 0.133, 0.9659], ["Sm", 0.7007, 0.6725, 0.7389], ["O", 0.7847, 0.619, 0.6366], ["Sr", 0.5486, 0.8395, 0.8599], ["O", 0.943, 0.1719, 0.9072], ["O", 0.2406, 0.1588, 0.7477], ["O", 0.5589, 0.4077, 0.7494], ["O", 0.9476, 0.6427, 0.849], ["O", 0.8791, 0.3227, 0.7011], ["Sm", 0.6744, 0.1564, 0.6695], ["O", 0.4989, 0.0033, 0.6376], ["O", 0.9787, 0.9807, 0.9646], ["Sm", 0.9223, 0.6271, 0.7972], ["O", 0.8037, 0.9195, 0.7465], ["Sm", 0.5368, 0.4141, 0.8002], ["O", 0.6839, 0.3189, 0.6368], ["Sm", 0.7479, 0.4228, 0.8615], ["O", 0.9957, 0.5058, 0.6388], ["O", 0.8212, 0.9327, 0.8524], ["Sr", 0.1883, 0.1227, 0.799], ["O", 0.3266, 0.6682, 0.6399], ["O", 0.1559, 0.6434, 0.7974], ["O", 0.4363, 0.1341, 0.7975], ["O", 0.7103, 0.643, 0.7903], ["O", 0.8437, 0.1566, 0.6402], ["O", 0.6653, 0.153, 0.7484], ["Sm", 0.4118, 0.1096, 0.7351], ["O", 0.362, 0.0738, 0.9076], ["O", 0.0234, 0.8725, 0.8002], ["O", 0.3153, 0.3296, 0.906], ["Sr", 0.9744, 0.6815, 0.9317], ["Sr", 0.7786, 0.939, 0.9309], ["Sm", 0.3392, 0.4009, 0.7352], ["O", 0.3232, 0.8712, 0.8504], ["O", 0.3149, 0.8637, 0.7502], ["O", 0.0737, 0.3824, 0.8483], ["Sm", 0.1334, 0.6244, 0.7408], ["Sm", 0.3385, 0.8817, 0.8003], ["O", 0.985, 0.8919, 0.9064], ["Sr", 0.1942, 0.149, 0.6699], ["Sm", 0.8887, 0.1654, 0.8615], ["O", 0.7376, 0.4047, 0.8114], ["Sm", 0.8174, 0.9418, 0.6706], ["O", 0.6833, 0.1777, 0.8531], ["O", 0.8037, 0.4244, 0.9077], ["O", 0.5736, 0.9206, 0.6896], ["O", 0.5404, 0.8459, 0.9106], ["Sm", 0.4845, 0.659, 0.6731], ["O", 0.3485, 0.6989, 0.965], ["Sm", 0.9036, 0.3271, 0.9379], ["O", 0.1489, 0.3281, 0.9609], ["Sr", 0.7903, 0.8956, 0.7998], ["O", 0.7068, 0.3422, 0.9654], ["Sr", 0.3492, 0.5521, 0.9275], ["Sr", 0.5265, 0.3182, 0.9324], ["O", 0.5162, 0.3664, 0.8529], ["O", 0.9907, 0.9777, 0.6396], ["O", 0.1392, 0.4062, 0.7464], ["O", 0.2407, 0.9741, 0.6998], ["Sm", 0.4073, 0.1086, 0.862], ["O", 0.9155, 0.4151, 0.7679], ["O", 0.3638, 0.4094, 0.6881], ["Sm", 0.5602, 0.4009, 0.6603], ["O", 0.9259, 0.6505, 0.7364], ["O", 0.3067, 0.3855, 0.8037], ["O", 0.168, 0.6622, 0.9089], ["O", 0.1683, 0.8421, 0.9637], ["O", 0.3771, 0.1946, 0.6379], ["Sm", 0.363, 0.8783, 0.9311], ["O", 0.6494, 0.8207, 0.6376], ["Sm", 0.9156, 0.1919, 0.7394], ["Sr", 0.5541, 0.8862, 0.7422], ["O", 0.1618, 0.8346, 0.6382], ["O", 0.5104, 0.0196, 0.9652], ["O", 0.3243, 0.1721, 0.964], ["O", 0.3619, 0.6007, 0.8659], ["Sm", 0.7578, 0.3902, 0.7323], ["O", 0.1652, 0.3228, 0.6381], ["O", 0.0095, 0.5224, 0.9656], ["O", 0.9153, 0.1693, 0.7961], ["O", 0.5223, 0.5189, 0.9618], ["Sm", 0.0817, 0.4144, 0.6699], ["O", 0.1918, 0.6357, 0.6941], ["O", 0.4838, 0.6436, 0.7302], ["O", 0.993, 0.1151, 0.7017], ["Sm", 0.3272, 0.8605, 0.6701], ["Sr", 0.9627, 0.6841, 0.6693], ["Sm", 0.3008, 0.3736, 0.8598], ["O", 0.7369, 0.7123, 0.6902], ["Sm", 0.1547, 0.1205, 0.9288], ["O", 0.4867, 0.5236, 0.6353], ["Sr", 0.0431, 0.9332, 0.7332], ["Sm", 0.1666, 0.6307, 0.8627], ["O", 0.1938, 0.108, 0.8523], ["Sm", 0.6954, 0.1822, 0.7986], ["Sm", 0.1028, 0.4075, 0.7979]]}, "definitions": "The barrier for holes is the channel's valence edge less the insulator's, and that for electrons is the insulator's conduction edge less the channel's. By our own rule, the glass's valence edge passes over one filled level for every 20 anions, which in oxides usually puts it 0.2 to 0.7 eV under the highest, and with nitrogen can put it further. Its conduction edge passes over up to as many empty levels that are spread over fewer than ten atoms.", "run_times": ["r²SCAN and HSE06 on the channel's crystal in our DFT code (8 atoms): 8 s on 16 vCPUs (Intel Xeon).", "melt, quench and vibrations of the glass with PET-MAD, 6 runs (94 atoms): 1,532 to 1,611 s each on 4 vCPUs (AMD EPYC).", "r²SCAN relaxation of the glass in our DFT code, 6 runs (94 atoms): 260 to 759 s each on 16 vCPUs (Intel Xeon).", "levels of the glass in our DFT code, once with HSE06 and twice with dielectric-dependent PBE0, 6 runs (94 atoms): 400 to 772 s each on 16 vCPUs (Intel Xeon).", "melt and quench of the insulator on the channel with PET-MAD, 10 runs (267 atoms): 1,070 to 1,434 s each on 16 vCPUs (AMD EPYC).", "r²SCAN relaxation of the stack in our DFT code, 10 runs (363 atoms): 288 to 901 s each on 16 vCPUs (Intel Xeon)."]}